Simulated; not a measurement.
{"series": "Guests put into the same voids of amorphous Zr₄₁Si₁₁N₄₈, in which only the guest changes", "guest": "Hf", "host": "amorphous Zr₄₁Si₁₁N₄₈", "what": "One extra Hf atom, put in turn into each cell's roomiest void and the roomiest that lies 4.5 Å or more from that, and the lowest way that was found out of the place in which it comes to rest. That can be the site of a host atom, which it has pushed away. These are single hops, often uphill or with neighbours moving too, and not a path across the film.", "method": "Plane-wave PAW DFT in our DFT code, in neutral cells at the host's own lattice, with a Gaussian smearing of 0.1 eV and no vibrational terms. r²SCAN relaxed the atoms to about 0.025 eV/Å, and ran climbing-image elastic bands to 0.06, at the one k-point (¼, ¼, ¼) and without the program's default test that a top has only one unstable direction. Its energies are single points with a search for lower electronic states, on a shifted 2×2×2 mesh, with a smooth cutoff centred on 510 eV, and are extrapolated to no smearing. PBEsol and RPBE have the same structures, scaled to the host's volume in that functional, with no relaxation or search of their own, so a very low barrier can come out negative. They start from r²SCAN's state, or for a foreign guest from V to Ni afresh, with a moment on it.", "search": "The learned potential PET-MAD-S 1.6 let the guest fall, up to six times, to any lower state that it found within 2 Å or behind a barrier under 0.3 eV. It then pulled it in up to 16 directions until it rested in a well 2 Å or more away, and relaxed up to six of those paths. r²SCAN ran up to four of the lowest. From r²SCAN's start, another learned potential then made bands to up to 32 points around the guest, and r²SCAN ran up to three of the lowest. Where r²SCAN met a lower start, both searches proposed again from there, for up to six rounds in all. r²SCAN's lowest band from the last start that moves the guest 1.8 Å or more is given, with any that ends in a well preferred. In 1 of the voids a like guest's result pointed to a much lower path or site, so its path, or its whole structure with this guest in its place, was tried too, with more rounds from any lower start. ", "definitions": "The solution energy is the cell's with the guest, less the host's and that of an atom of the guest's element. Where the host relaxed to a lower state once the guest was taken out, that state is the reference (host_settled_by_eV). The barrier is the path's top over its start, and the top over the element is the sum of those two. Any settling of the glass along the path counts in its top and end. Where the guest's resting place includes the chief moves of a still lower state, which the same cell reached once a guest was taken out in another run, that one is the reference (host_settled_in_another_run_by_eV). An element's reference is its crystal, relaxed in each functional: hexagonal close-packed Hf. A rate is (kT/h) exp(−barrier/kT), with that prefactor assumed, for a guest that is already at the start. It ignores the hop back, and so is no rate of diffusion. Neighbours lie within 0.45 Å of the sum of the two covalent radii. Charges and volumes are Bader's, and are null where the program warned of unstable basins at or beside the guest, and for Be, whose charges proved erratic. Moments are Hirshfeld's, and in a host that is otherwise no magnet a small one on the cell alone may be an artefact. atoms_near lists those within 3.6 Å of the guest, by their x, y and z from it in Å. band is at the one k-point, and gives each image's distance of the guest from its start in Å, and its energy in eV. Of the other bands, an unfinished one was usually stopped as too high, so its top is no saddle, and one to no well ends under 0.05 eV below its top. band's_warnings are the program's own codes. estimated_change_at_a_relaxed_volume_eV comes from the pressures and the bulk modulus, and isn't included in any value.", "lab_check": "This missed its check. It rests on three loose measurements of Cu's activation energy, with a mark of 25% on average. The last probably includes the energy of solution, and our mean top over the element is 58% under it. We found no value that we could use for amorphous Ta–N, Ta–Si–N, Ti–Si–N, W–N or a carbide. In 32 scored cases in metallic glasses the same barrier was on average 53% off, and too low in all. So these single hops' barriers and rates shouldn't be taken for those of long-range diffusion. No solution energy was checked.", "known_errors": "Sites differ, so in nitrides and carbides a case's mean solution energy has a standard error of about 0.24 eV (34% of its typical size), and its mean barrier one of 0.23 eV (18%). In other hosts those are 0.16 eV (26%) and 0.18 eV (16%). A missed path leaves a barrier too high, and a missed site leaves a solution energy too high and usually its barrier too low. A settling of the glass that no run exposed counts as binding, and leaves a solution energy too low. The later rounds of the search lowered the first round's top by over 0.1 eV in 161 of 791 voids. In 5% of hops the motion across the top is chiefly the host's, so the barrier of the guest's own step may differ. In 15 cases, a search twice as hard from another seed moved 90 solution energies by a mean of 0.24 eV (31% of their mean size): 22 down and 14 up by over 0.1 eV, and at worst by 2.0. It moved 88 barriers by a mean of 0.29 eV (22% of their mean size): 22 down and 24 up by over 0.1 eV, and at worst by 2.5. It moved those 15 cases' mean barriers by a mean of 0.16 eV (12% of their mean size). Going from the one k-point to the mesh moved 1309 barriers of voids and vacancies by a mean of 0.05 eV (5% of their mean size), and a 3×3×3 mesh then moved 16 voids' barriers by a mean of 0.02 eV (1% of their mean size). VASP's r²SCAN, on the same structures, differed from 23 barriers by a mean of 0.005 eV (0.5% of their mean size). The test of a top's order left 13 voids' barriers unchanged, 12 of them in metallic glasses. Three more, in trial cells of nitrides, gave no comparison, as the repeat found a lower start. No larger cell was tried.", "the_host": {"cells": "3 periodic cells with no surface, chosen from four or five for a low energy and no strong Bragg peak, though so small a cell can be partly ordered or demixed. Learned potentials quenched them from the melt (NEP89, under 1 GPa, at about 100 and 500 K/ps; PET-MAD-S 1.6 at about 200 K/ps), with springs to keep hot anions from pairing. The learned PET-MAD-S 1.6 annealed each briefly and kept whichever of 430 or more local disturbances, swaps of unlike atoms among them, lowered it, and r²SCAN relaxed it to about zero stress. Such a glass can still settle further, and a deposited film can be more porous, less pure or crystalline.", "atoms_in_a_cell": {"N": 54, "Si": 12, "Zr": 46}, "in_r²SCAN_without_spin": {"density_g_cm3": 5.44, "one_cell's_rough_bulk_modulus_GPa": 140, "states_at_the_Fermi_level_per_eV_and_atom": 0.15}}, "over_the_voids": {"solution_energy_eV": {"count": 6, "mean": {"r²SCAN": -0.73, "PBEsol": -1.15, "RPBE": -0.58}, "r²SCAN's_range": [-2.09, 0.68], "r²SCAN's_standard_error": 0.4, "methods'_agreement_beyond_0.05_eV": {"on_each_member's_sign": {"agree": 5, "disagree": 1}, "on_each_pair's_order": {"agree": 15, "disagree": 0}}}, "barrier_eV": {"count": 6, "mean": {"r²SCAN": 1.51, "PBEsol": 1.26, "RPBE": 1.35}, "r²SCAN's_range": [0.9, 2.18], "r²SCAN's_standard_error": 0.21, "methods'_agreement_beyond_0.05_eV": {"on_each_member's_sign": {"agree": 6, "disagree": 0}, "on_each_pair's_order": {"agree": 13, "disagree": 1, "too_close_to_tell": 1}}}, "top_over_the_element_eV": {"count": 6, "mean": {"r²SCAN": 0.78, "PBEsol": 0.11, "RPBE": 0.77}, "r²SCAN's_range": [-0.22, 2.86], "r²SCAN's_standard_error": 0.51, "methods'_agreement_beyond_0.05_eV": {"on_each_member's_sign": {"agree": 3, "disagree": 2, "too_close_to_tell": 1}, "on_each_pair's_order": {"agree": 10, "disagree": 4, "too_close_to_tell": 1}}}}, "voids": [{"cell": 1, "solution_energy_eV": {"r²SCAN": 0.68, "PBEsol": 0.17, "RPBE": 0.71}, "barrier_eV": {"r²SCAN": 2.18, "PBEsol": 1.78, "RPBE": 1.99}, "top_over_the_element_eV": {"r²SCAN": 2.86, "PBEsol": 1.95, "RPBE": 2.7}, "end_over_start_eV": {"r²SCAN": 2.03, "PBEsol": 1.61, "RPBE": 1.7}, "log10_of_the_hop's_rate_per_s": {"100 °C": {"r²SCAN": -16.5, "PBEsol": -11.1, "RPBE": -13.9, "spread": 5.4}, "400 °C": {"r²SCAN": -3.2, "PBEsol": -0.1, "RPBE": -1.7, "spread": 3.1}}, "host_settled_by_eV": {"r²SCAN": 0.08}, "in_r²SCAN": {"start's_distance_from_the_void_Å": 1.3, "at_the_start": {"neighbours": {"N": {"count": 5, "shortest_Å": 2.08, "mean_Å": 2.14}, "Zr": {"count": 10, "shortest_Å": 2.93, "mean_Å": 3.43}}, "charge_e": 2.21, "volume_Å³": 12.0, "moment_μB": 0.0, "atoms_near": "N -1.41 -1.50 0.28; N 0.94 -0.45 1.80; N -0.85 1.77 0.79; N 1.83 -0.50 -0.98; N -1.10 0.42 -1.98; Zr -0.64 0.77 2.76; Zr 0.52 -0.82 -2.86; Zr -2.43 -1.24 -1.45; Zr -1.52 2.47 -1.33; Zr 2.96 -0.38 1.46; N -0.88 -2.38 -2.36; Zr -0.44 -3.44 -0.41"}, "host_atoms_displaced_over_1_Å_at_the_start": {"Zr": 2}, "rise_in_the_cell's_pressure_on_insertion_GPa": 0.89, "estimated_change_at_a_relaxed_volume_eV": {"solution_energy": -0.03, "barrier": 0.03}, "at_the_top": {"neighbours": {"N": {"count": 4, "shortest_Å": 2.04, "mean_Å": 2.19}, "Zr": {"count": 7, "shortest_Å": 2.86, "mean_Å": 3.25}}, "charge_e": 1.95, "volume_Å³": 14.3, "moment_μB": 0.0, "cell's_moment_μB": 0.3, "atoms_near": "N 0.62 -1.43 -1.32; N -0.11 -1.32 1.61; N -2.14 0.78 0.31; N 2.33 0.27 0.16; Zr 1.90 -1.76 1.21; Zr -2.15 -0.71 1.93; Zr 2.24 -0.05 -2.04; Zr -1.13 2.69 0.91; N 0.93 3.21 0.53; Si -0.51 1.15 3.28; Zr -2.79 1.32 -1.68; Zr -0.67 -1.73 -3.03; N -1.38 3.04 -1.28; N -2.68 -2.35 0.29"}, "moving_most_across_the_top": "N, 2.0 Å from the guest", "at_the_end": {"neighbours": {"N": {"count": 5, "shortest_Å": 2.05, "mean_Å": 2.27}, "Si": {"count": 1, "shortest_Å": 3.27, "mean_Å": 3.27}, "Zr": {"count": 8, "shortest_Å": 2.91, "mean_Å": 3.35}}, "charge_e": 2.06, "volume_Å³": 13.0, "moment_μB": 0.0}, "jump_Å": 2.2, "neighbours_left_behind": 6, "other_atoms_that_moved_over_1_Å": [], "band": [[0.0, 0.0], [0.1, 0.05], [0.4, 0.47], [0.7, 0.77], [1.6, 1.36], [1.5, 2.01], [1.8, 2.26], [2.2, 2.11]], "other_bands'_tops_eV": ["2.35", "2.38", "3.57 (unfinished)"], "moved_with_spin": false, "rise_in_the_cell's_pressure_from_start_to_top_GPa": -0.71}}, {"cell": 1, "solution_energy_eV": {"r²SCAN": 0.09, "PBEsol": -0.33, "RPBE": 0.2}, "barrier_eV": {"r²SCAN": 1.72, "PBEsol": 1.6, "RPBE": 1.54}, "top_over_the_element_eV": {"r²SCAN": 1.81, "PBEsol": 1.27, "RPBE": 1.74}, "end_over_start_eV": {"r²SCAN": -1.01, "PBEsol": -1.41, "RPBE": -0.93}, "log10_of_the_hop's_rate_per_s": {"100 °C": {"r²SCAN": -10.3, "PBEsol": -8.7, "RPBE": -7.9, "spread": 2.4}, "400 °C": {"r²SCAN": 0.3, "PBEsol": 1.2, "RPBE": 1.6, "spread": 1.3}}, "host_settled_by_eV": {"r²SCAN": 0.08}, "in_r²SCAN": {"start's_distance_from_the_void_Å": 2.4, "at_the_start": {"neighbours": {"N": {"count": 3, "shortest_Å": 2.06, "mean_Å": 2.14}, "Si": {"count": 2, "shortest_Å": 2.64, "mean_Å": 2.93}, "Zr": {"count": 8, "shortest_Å": 3.0, "mean_Å": 3.47}}, "charge_e": 1.79, "volume_Å³": 15.5, "moment_μB": 0.1, "cell's_moment_μB": 0.5, "atoms_near": "N 1.00 1.54 0.95; N 1.44 -1.45 0.56; N -0.55 -1.09 -1.85; Si -1.98 -0.43 1.70; Zr 2.82 -0.61 -0.83; Zr -2.37 -1.97 -0.62; Zr 0.08 -2.40 2.03; Si -1.67 -0.17 -2.75; Zr -0.72 2.76 1.51; N -2.81 0.42 -1.55"}, "host_atoms_displaced_over_1_Å_at_the_start": {"Zr": 2}, "rise_in_the_cell's_pressure_on_insertion_GPa": 1.36, "estimated_change_at_a_relaxed_volume_eV": {"solution_energy": -0.07, "barrier": -0.03}, "at_the_top": {"neighbours": {"N": {"count": 3, "shortest_Å": 2.13, "mean_Å": 2.21}, "Si": {"count": 2, "shortest_Å": 2.49, "mean_Å": 2.65}, "Zr": {"count": 6, "shortest_Å": 2.92, "mean_Å": 3.26}}, "charge_e": 1.46, "volume_Å³": 16.4, "moment_μB": 0.0, "atoms_near": "N 1.82 0.88 0.64; N -1.63 0.05 -1.49; N 0.71 -1.36 -1.68; Si -1.11 -1.39 1.74; Si -0.49 -0.64 -2.70; Zr 2.72 -0.76 -0.75; Zr 0.35 2.53 1.46; Zr -1.29 -2.63 -0.87; N -1.73 1.98 1.60; Zr -2.83 1.25 -0.07"}, "moving_most_across_the_top": "the guest", "at_the_end": {"neighbours": {"N": {"count": 4, "shortest_Å": 2.03, "mean_Å": 2.13}, "Si": {"count": 1, "shortest_Å": 3.05, "mean_Å": 3.05}, "Zr": {"count": 9, "shortest_Å": 3.04, "mean_Å": 3.44}}, "charge_e": 2.05, "volume_Å³": 14.2, "moment_μB": 0.0}, "jump_Å": 2.89, "neighbours_left_behind": 6, "other_atoms_that_moved_over_1_Å": ["Zr 2.8", "Zr 1.7"], "band": [[0.0, 0.0], [0.6, 0.47], [1.2, 1.76], [1.6, 1.46], [1.7, 1.09], [1.7, 0.93], [1.9, 1.04], [1.9, 1.45], [2.1, 1.58], [2.6, 0.16], [2.9, -0.98]], "other_bands'_tops_eV": ["2.04 (unfinished)", "2.18 (unfinished)", "2.25 (unfinished)", "2.60 (unfinished)", "2.63 (unfinished)"], "moved_with_spin": false, "rise_in_the_cell's_pressure_from_start_to_top_GPa": 0.3}}, {"cell": 2, "solution_energy_eV": {"r²SCAN": -0.73, "PBEsol": -1.2, "RPBE": -0.6}, "barrier_eV": {"r²SCAN": 0.9, "PBEsol": 0.42, "RPBE": 0.85}, "top_over_the_element_eV": {"r²SCAN": 0.17, "PBEsol": -0.78, "RPBE": 0.25}, "end_over_start_eV": {"r²SCAN": 0.62, "PBEsol": 0.21, "RPBE": 0.64}, "log10_of_the_hop's_rate_per_s": {"100 °C": {"r²SCAN": 0.7, "PBEsol": 7.2, "RPBE": 1.5, "spread": 6.5}, "400 °C": {"r²SCAN": 6.4, "PBEsol": 10.0, "RPBE": 6.8, "spread": 3.6}}, "in_r²SCAN": {"start's_distance_from_the_void_Å": 0.6, "at_the_start": {"neighbours": {"N": {"count": 3, "shortest_Å": 2.14, "mean_Å": 2.21}, "Si": {"count": 2, "shortest_Å": 2.57, "mean_Å": 2.65}, "Zr": {"count": 7, "shortest_Å": 2.87, "mean_Å": 3.34}}, "charge_e": 1.78, "volume_Å³": 14.1, "moment_μB": 0.0, "atoms_near": "N -1.72 0.27 -1.25; N -1.04 -0.85 1.70; N -0.30 -2.13 -0.85; Si 2.22 -1.17 -0.56; Si 1.12 2.36 -0.75; Zr -2.27 -1.76 -0.05; Zr -2.23 2.10 -0.20; N 2.28 -0.35 2.40; Zr 0.00 0.01 3.37; Zr -0.72 1.46 -3.06; Zr 3.17 1.25 0.78; Zr 0.53 -2.25 -2.67; N -0.14 2.09 2.86; Zr 2.44 0.61 -2.55"}, "host_atoms_displaced_over_1_Å_at_the_start": {}, "rise_in_the_cell's_pressure_on_insertion_GPa": 0.69, "estimated_change_at_a_relaxed_volume_eV": {"solution_energy": -0.02, "barrier": 0.01}, "at_the_top": {"neighbours": {"N": {"count": 4, "shortest_Å": 2.15, "mean_Å": 2.47}, "Si": {"count": 4, "shortest_Å": 2.61, "mean_Å": 2.84}, "Zr": {"count": 6, "shortest_Å": 2.81, "mean_Å": 3.41}}, "charge_e": 1.77, "volume_Å³": 14.3, "moment_μB": 0.0, "atoms_near": "N 1.09 -1.18 1.44; N -0.97 1.30 1.54; N -1.89 -1.59 0.77; Si -0.09 1.57 -2.08; Si 0.46 -2.01 -1.69; Zr -1.04 -0.75 2.50; N 2.26 1.25 1.30; Si 1.29 -2.64 0.51; Si 1.93 -0.04 2.46; Zr -0.52 3.10 0.41; Zr 2.36 1.99 -0.76; N -1.11 -2.83 -1.89; Zr -2.95 1.25 -1.63"}, "moving_most_across_the_top": "the guest", "at_the_end": {"neighbours": {"N": {"count": 3, "shortest_Å": 2.18, "mean_Å": 2.22}, "Si": {"count": 4, "shortest_Å": 2.66, "mean_Å": 2.83}, "Zr": {"count": 4, "shortest_Å": 2.85, "mean_Å": 3.17}}, "charge_e": 1.68, "volume_Å³": 14.4, "moment_μB": 0.0}, "jump_Å": 2.17, "neighbours_left_behind": 7, "other_atoms_that_moved_over_1_Å": ["Zr 1.6", "Zr 1.5"], "band": [[0.0, 0.0], [0.3, 0.15], [0.3, 0.42], [0.2, 0.44], [0.5, 0.4], [0.9, 0.34], [1.1, 0.46], [1.2, 0.74], [1.3, 0.72], [1.7, 0.89], [2.2, 0.66]], "other_bands'_tops_eV": ["1.92", "1.95", "2.21", "1.87 (to no well)", "2.23 (unfinished)", "2.94 (unfinished)"], "moved_with_spin": false, "rise_in_the_cell's_pressure_from_start_to_top_GPa": -0.46}}, {"cell": 2, "solution_energy_eV": {"r²SCAN": -1.05, "PBEsol": -1.51, "RPBE": -0.96}, "barrier_eV": {"r²SCAN": 0.98, "PBEsol": 1.13, "RPBE": 0.97}, "top_over_the_element_eV": {"r²SCAN": -0.07, "PBEsol": -0.38, "RPBE": 0.0}, "end_over_start_eV": {"r²SCAN": 0.37, "PBEsol": 0.61, "RPBE": 0.42}, "log10_of_the_hop's_rate_per_s": {"100 °C": {"r²SCAN": -0.3, "PBEsol": -2.4, "RPBE": -0.2, "spread": 2.2}, "400 °C": {"r²SCAN": 5.8, "PBEsol": 4.7, "RPBE": 5.9, "spread": 1.2}}, "in_r²SCAN": {"start's_distance_from_the_void_Å": 1.7, "at_the_start": {"neighbours": {"N": {"count": 4, "shortest_Å": 2.03, "mean_Å": 2.15}, "Si": {"count": 1, "shortest_Å": 2.7, "mean_Å": 2.7}, "Zr": {"count": 7, "shortest_Å": 2.97, "mean_Å": 3.32}}, "charge_e": 2.08, "volume_Å³": 12.9, "moment_μB": 0.0, "atoms_near": "N -0.68 -0.68 -1.78; N -1.62 0.98 0.81; N 0.95 1.75 -0.77; N -0.88 -2.11 0.66; Si 0.84 -0.54 2.51; Zr 0.03 -2.68 -1.27; Zr 0.08 2.04 2.34; Zr -2.83 -0.50 -1.28; Zr -1.55 2.71 -0.73; Zr -2.23 -1.13 2.11; Si 1.98 1.53 -2.31; N 1.99 -2.82 -0.27; Si 1.45 3.29 -0.06"}, "host_atoms_displaced_over_1_Å_at_the_start": {"Si": 1}, "rise_in_the_cell's_pressure_on_insertion_GPa": 0.92, "estimated_change_at_a_relaxed_volume_eV": {"solution_energy": -0.03, "barrier": -0.02}, "at_the_top": {"neighbours": {"N": {"count": 4, "shortest_Å": 1.99, "mean_Å": 2.27}, "Si": {"count": 2, "shortest_Å": 2.94, "mean_Å": 2.95}, "Zr": {"count": 7, "shortest_Å": 2.9, "mean_Å": 3.45}}, "charge_e": 2.08, "volume_Å³": 13.3, "moment_μB": 0.0, "atoms_near": "N -1.71 -0.25 -0.99; N 0.59 1.97 -0.14; N 0.59 -2.20 0.38; N 2.71 -0.37 -0.11; Zr -1.40 -2.48 -0.54; Si 1.06 1.94 -1.94; Si -0.39 -0.32 2.91; N 0.16 -1.58 -2.57; Zr 2.09 -1.34 1.83; Zr 2.08 -1.96 -1.52; Zr 2.91 1.61 0.95; N -2.31 -2.24 1.40"}, "moving_most_across_the_top": "the guest", "at_the_end": {"neighbours": {"N": {"count": 4, "shortest_Å": 2.03, "mean_Å": 2.24}, "Si": {"count": 2, "shortest_Å": 2.57, "mean_Å": 2.72}, "Zr": {"count": 9, "shortest_Å": 3.19, "mean_Å": 3.53}}, "charge_e": 2.06, "volume_Å³": 13.0, "moment_μB": 0.0, "cell's_moment_μB": 0.3}, "jump_Å": 2.15, "neighbours_left_behind": 6, "other_atoms_that_moved_over_1_Å": ["Si 1.2"], "band": [[0.0, 0.0], [0.2, 0.22], [0.5, 0.51], [0.9, 0.82], [1.4, 1.0], [1.8, 0.78], [2.0, 0.79], [2.1, 0.75], [2.1, 0.47], [2.1, 0.37]], "other_bands'_tops_eV": ["1.04", "2.35 (unfinished)", "4.06 (unfinished)"], "moved_with_spin": false, "rise_in_the_cell's_pressure_from_start_to_top_GPa": 0.23}}, {"cell": 3, "solution_energy_eV": {"r²SCAN": -2.09, "PBEsol": -2.22, "RPBE": -1.72}, "barrier_eV": {"r²SCAN": 1.87, "PBEsol": 1.62, "RPBE": 1.57}, "top_over_the_element_eV": {"r²SCAN": -0.22, "PBEsol": -0.6, "RPBE": -0.15}, "end_over_start_eV": {"r²SCAN": 1.29, "PBEsol": 1.06, "RPBE": 1.02}, "log10_of_the_hop's_rate_per_s": {"100 °C": {"r²SCAN": -12.3, "PBEsol": -9.0, "RPBE": -8.4, "spread": 3.9}, "400 °C": {"r²SCAN": -0.8, "PBEsol": 1.0, "RPBE": 1.4, "spread": 2.2}}, "host_settled_by_eV": {"r²SCAN": 0.16}, "in_r²SCAN": {"start's_distance_from_the_void_Å": 0.9, "at_the_start": {"neighbours": {"N": {"count": 5, "shortest_Å": 2.06, "mean_Å": 2.16}, "Si": {"count": 2, "shortest_Å": 2.76, "mean_Å": 2.99}, "Zr": {"count": 8, "shortest_Å": 3.21, "mean_Å": 3.53}}, "charge_e": 2.33, "volume_Å³": 11.8, "moment_μB": 0.0, "atoms_near": "N -0.72 -1.90 0.34; N 1.61 0.12 -1.33; N -1.60 0.75 1.28; N -1.28 0.41 -1.74; N 1.06 0.61 1.94; Si -0.52 0.71 2.61; Zr -2.78 -0.93 -1.31; Si 2.56 1.58 -1.16; Zr 0.04 0.02 -3.45; Zr -1.39 2.58 -1.89; Zr -0.84 3.18 1.30; Zr -1.72 -2.11 2.27; Si 1.00 3.36 -0.75"}, "host_atoms_displaced_over_1_Å_at_the_start": {"N": 1, "Si": 1}, "rise_in_the_cell's_pressure_on_insertion_GPa": 0.81, "estimated_change_at_a_relaxed_volume_eV": {"solution_energy": -0.05, "barrier": -0.13}, "at_the_top": {"neighbours": {"N": {"count": 4, "shortest_Å": 2.1, "mean_Å": 2.14}, "Si": {"count": 1, "shortest_Å": 3.29, "mean_Å": 3.29}, "Zr": {"count": 9, "shortest_Å": 3.35, "mean_Å": 3.57}}, "charge_e": 2.05, "volume_Å³": 16.7, "moment_μB": 0.3, "cell's_moment_μB": 0.4, "moment's_size_in_each_method_μB": {"r²SCAN": 0.3, "PBEsol": 0.0, "RPBE": 0.0}, "atoms_near": "N -0.69 1.01 1.70; N -0.63 -1.70 -1.13; N 0.08 -1.62 1.42; N -0.35 1.64 -1.36; N 2.51 1.55 -0.96; Si 0.47 1.63 2.82; Zr -1.25 -3.07 0.44; Zr 1.23 1.33 -2.83; Zr 1.32 -2.42 -1.93; Zr -2.38 1.65 -1.73; Zr 1.95 -2.45 1.45; N 1.99 -0.63 -2.79; Zr -0.48 -1.05 3.30"}, "moving_most_across_the_top": "N, 3.1 Å from the guest", "at_the_end": {"neighbours": {"N": {"count": 4, "shortest_Å": 2.1, "mean_Å": 2.13}, "Zr": {"count": 9, "shortest_Å": 3.25, "mean_Å": 3.55}}, "charge_e": 1.78, "volume_Å³": 19.8, "moment_μB": 0.0}, "jump_Å": 2.19, "neighbours_left_behind": 7, "other_atoms_that_moved_over_1_Å": ["Zr 2.1", "N 1.3", "N 1.2", "N 1.1", "N 1.1", "N 1.1"], "band": [[0.0, 0.0], [0.1, 0.73], [0.2, 0.88], [0.3, 0.82], [0.7, 1.13], [1.0, 1.21], [1.5, 1.23], [1.7, 1.11], [1.7, 1.15], [1.9, 1.97], [2.2, 1.38]], "other_bands'_tops_eV": ["2.22 (unfinished)", "2.75 (unfinished)", "3.29 (unfinished)"], "moved_with_spin": false, "rise_in_the_cell's_pressure_from_start_to_top_GPa": 1.0}}, {"cell": 3, "solution_energy_eV": {"r²SCAN": -1.28, "PBEsol": -1.79, "RPBE": -1.09}, "barrier_eV": {"r²SCAN": 1.39, "PBEsol": 1.02, "RPBE": 1.19}, "top_over_the_element_eV": {"r²SCAN": 0.1, "PBEsol": -0.77, "RPBE": 0.1}, "end_over_start_eV": {"r²SCAN": 1.28, "PBEsol": 0.96, "RPBE": 1.12}, "log10_of_the_hop's_rate_per_s": {"100 °C": {"r²SCAN": -5.9, "PBEsol": -0.9, "RPBE": -3.2, "spread": 5.0}, "400 °C": {"r²SCAN": 2.8, "PBEsol": 5.5, "RPBE": 4.2, "spread": 2.7}}, "host_settled_in_another_run_by_eV": {"r²SCAN": 0.31}, "in_r²SCAN": {"start's_distance_from_the_void_Å": 1.0, "at_the_start": {"neighbours": {"N": {"count": 4, "shortest_Å": 2.03, "mean_Å": 2.12}, "Si": {"count": 1, "shortest_Å": 2.81, "mean_Å": 2.81}, "Zr": {"count": 8, "shortest_Å": 3.07, "mean_Å": 3.38}}, "charge_e": 2.18, "volume_Å³": 12.3, "moment_μB": 0.0, "atoms_near": "N 1.45 -1.41 0.19; N 1.05 1.64 0.63; N -1.97 -0.26 -0.73; N 0.76 0.40 -2.09; Si -1.09 -1.07 2.37; Zr 2.32 1.58 -1.23; Zr -1.42 0.66 -2.75; Zr -0.09 3.21 -0.20; Zr 1.69 -1.45 2.37; N -1.40 2.54 -1.57; Zr -2.04 -2.34 -1.44; Zr -3.27 -0.53 0.87; Zr 0.90 -3.44 0.04"}, "host_atoms_displaced_over_1_Å_at_the_start": {"N": 2, "Si": 1, "Zr": 1}, "rise_in_the_cell's_pressure_on_insertion_GPa": 0.39, "estimated_change_at_a_relaxed_volume_eV": {"solution_energy": 0.0, "barrier": 0.0}, "at_the_top": {"neighbours": {"N": {"count": 5, "shortest_Å": 2.11, "mean_Å": 2.39}, "Si": {"count": 1, "shortest_Å": 2.64, "mean_Å": 2.64}, "Zr": {"count": 8, "shortest_Å": 2.93, "mean_Å": 3.35}}, "charge_e": 1.92, "volume_Å³": 13.7, "moment_μB": 0.0, "atoms_near": "N 1.20 1.56 -0.77; N 1.31 -0.12 1.80; N 1.45 -1.35 -1.24; N -1.74 -0.54 -1.86; Si -1.09 -2.02 1.31; N -0.66 1.59 2.03; Zr 1.73 -2.14 1.00; Zr 1.92 0.37 -2.43; Zr 1.33 2.16 1.84; Zr -3.20 -0.77 -0.34; N -1.68 2.97 -0.40; Zr -0.32 -0.25 3.41; Zr -0.03 2.94 -1.79; Zr -2.49 2.03 1.34"}, "moving_most_across_the_top": "the guest", "at_the_end": {"neighbours": {"N": {"count": 4, "shortest_Å": 2.05, "mean_Å": 2.21}, "Si": {"count": 1, "shortest_Å": 2.62, "mean_Å": 2.62}, "Zr": {"count": 8, "shortest_Å": 2.88, "mean_Å": 3.34}}, "charge_e": 1.91, "volume_Å³": 13.9, "moment_μB": 0.0}, "jump_Å": 2.18, "neighbours_left_behind": 8, "other_atoms_that_moved_over_1_Å": ["Zr 1.2", "N 1.1"], "band": [[0.0, 0.0], [0.0, 0.11], [0.2, 0.15], [0.5, 0.1], [0.8, 0.32], [1.0, 0.87], [1.5, 1.32], [1.9, 1.26], [2.0, 1.22], [2.0, 1.2], [2.2, 1.26]], "band's_warnings": ["neb_end_point"], "other_bands'_tops_eV": ["2.92 (unfinished)", "3.12 (unfinished)", "2.04 (unfinished)"], "moved_with_spin": false, "rise_in_the_cell's_pressure_from_start_to_top_GPa": 0.06}}], "run_times": ["a search for paths on the learned potential PET-MAD-S 1.6 (113 atoms): 2,804 s on 16 vCPUs (Intel Xeon).", "r²SCAN relaxations and elastic bands in our DFT code, for a guest in a void, 13 runs (113 atoms): 32 to 119 s each on one H100.", "searches for saddles and their ends with a learned potential, and not DFT, 6 runs (113 atoms): 32 to 84 s each on one shared H100.", "searches for lower electronic states, and single points in r²SCAN, PBEsol and RPBE, in our DFT code, 9 runs (112 to 113 atoms): 29 to 132 s each on one H100.", "r²SCAN relaxation of an element's crystal in our DFT code (2 atoms): 15 s on 8 vCPUs (AMD EPYC).", "PBEsol relaxation of an element's crystal in our DFT code (2 atoms): 10 s on 8 vCPUs (AMD EPYC).", "RPBE relaxation of an element's crystal in our DFT code (2 atoms): 11 s on 8 vCPUs (AMD EPYC).", "searches for lower electronic states, and single points in r²SCAN, PBEsol and RPBE, in our DFT code, 3 runs (112 atoms): 25 to 44 s each on one H200."]}